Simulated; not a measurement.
{"material": "amorphous Al₅₉La₂₃Ti₁₈ oxide", "family": "amorphous high-κ oxides", "design": {"base": "Al", "second": "La", "second_percent": 23, "third": "Ti", "third_percent": 18, "fourth": null, "fourth_percent": 0, "nitrogen": 0}, "nominal_atomic_percent": {"Al": 22.78, "La": 8.88, "O": 61.39, "Ti": 6.95}, "method": "One cell of this glass, which learned potentials quenched from the melt and DFT then relaxed. One cell's values scatter about the glass's. Springs kept the hot anions from pairing. So fast a quench leaves more disorder than a real glass has, and the composition may really crystallise or unmix. VASP then calculated the cells in r²SCAN+rVV10 at one k-point, without spin. A cell counts as relaxed if no force is over 0.15 eV/Å. A learned potential proposes how the ions follow a strain or a field, and directions in which it slides are pinned. That can leave one cell's modulus a fifth too high. The moduli are Voigt's averages, an upper bound. Neighbours are counted within 1.32 times the cation's usual distance to its three nearest anions, and their means are over the cations. The mean bond length averages each kind of bond's median. The formation energy is from the elements' crystals and molecules, whose runs had their own cutoff and k-meshes, with no correction. The electrons' responses are plain r²SCAN's. The spectrum is of independent electrons on a finer mesh, with the empty bands raised by HSE06's shift. Tauc's line is fitted where α is 30,000 to 200,000 per cm, and no gap is given where it ends well below the cells' lowest transitions. The index is at 633 nm, from ε∞ in a finite field, with that spectrum's dispersion.", "check_against_measurements": {"summary": "Against measurements on dense films and bulk glasses of oxides and oxynitrides, this method's mean error, and its root-mean-square error in a change, were: density 1% low and 5% (45 cases); Young's modulus 18% low and 21% (29 cases); index 1% high and 3% (34 cases); dielectric constant κ 3% low and 37% (76 cases); Tauc gap 13% low and 23% (31 cases, and 1 with no value). Over amorphous materials of all sorts, they were 1% high and 2% for 50 bond lengths, and 1% high and 13% for 53 coordination numbers. No formation energy or thermal conductivity was compared.", "properties": {"density": {"bar": "met", "least_change_taken_as_resolved": "12%"}, "Young's modulus": {"bar": "missed, with an error in a change of 21% (23% among films), against a bar of 11% and 64% for predicting no change", "least_change_taken_as_resolved": "26%"}, "refractive index": {"bar": "missed, with an error in a change of 4.1% among films, against a bar of 3.5% and 19% for predicting no change", "least_change_taken_as_resolved": "7%"}, "dielectric constant κ": {"bar": "missed, with an error in a change of 37% (45% among films), against a bar of 15% and 90% for predicting no change", "least_change_taken_as_resolved": "57%"}, "Tauc gap": {"bar": "missed, with an error in a change of 23%, against a bar of 9% and 39% for predicting no change", "least_change_taken_as_resolved": "26%"}, "mean bond length": {"bar": "missed, with an error in a change of 2.7% among films, against a bar of 2% and 22% for predicting no change", "least_change_taken_as_resolved": "4%"}, "mean coordination number": {"bar": "missed, with an error in a change of 13% (15% among films), against a bar of 10% and 69% for predicting no change", "least_change_taken_as_resolved": "17%"}}}, "atoms_in_the_cell": {"Al": 23, "La": 9, "O": 62, "Ti": 7}, "density_g_per_cm3": 4.273, "youngs_modulus_gpa": 116.31, "mean_coordination": 5.308, "mean_bond_length_angstrom": 2.054, "formation_energy_ev_per_atom": -3.407, "bulk_modulus_gpa": 103.19, "shear_modulus_gpa": 44.321, "failures": [], "structure_from_the_learned_potential": {"cubic_cell_side_angstrom": 10.712, "positions_angstrom": {"Al": [[4.512, 1.749, 3.828], [10.627, 4.076, 1.343], [4.097, 0.543, 0.522], [8.053, 1.761, 9.173], [8.205, 8.692, 0.501], [2.226, 9.624, 10.04], [6.476, 4.673, 4.59], [6.865, 7.129, 8.894], [0.188, 8.858, 1.356], [6.752, 4.078, 7.494], [9.769, 1.095, 1.086], [2.278, 1.986, 5.298], [0.422, 1.651, 9.346], [8.728, 4.994, 9.45], [8.182, 3.118, 2.903], [7.141, 0.659, 1.188], [5.518, 2.792, 9.813], [8.076, 9.864, 7.0], [3.522, 9.584, 4.586], [3.578, 4.75, 4.163], [5.221, 8.747, 10.422], [5.93, 9.06, 2.39], [0.286, 10.383, 7.771]], "La": [[0.183, 9.692, 4.585], [6.09, 5.815, 1.454], [9.164, 6.581, 3.406], [4.964, 0.689, 7.126], [9.604, 2.853, 6.089], [3.027, 3.815, 0.641], [5.682, 7.488, 5.82], [2.603, 7.265, 2.553], [0.78, 6.506, 9.768]], "O": [[10.011, 5.364, 5.526], [6.606, 3.853, 3.03], [7.431, 4.051, 5.913], [9.699, 9.197, 7.646], [0.246, 8.006, 2.888], [3.469, 6.719, 7.071], [10.604, 1.426, 7.657], [4.913, 8.776, 3.814], [3.917, 1.499, 2.174], [9.776, 7.975, 0.356], [6.932, 10.617, 2.984], [5.273, 4.284, 10.666], [1.244, 5.24, 1.415], [4.106, 1.9, 10.162], [1.119, 1.289, 4.128], [0.46, 2.348, 1.416], [5.091, 7.414, 9.229], [1.688, 8.413, 0.561], [0.669, 7.303, 6.634], [1.577, 2.919, 9.475], [9.354, 6.171, 8.279], [3.961, 5.255, 2.497], [7.429, 8.081, 1.992], [1.276, 3.427, 5.962], [6.979, 6.292, 4.091], [2.343, 0.273, 0.647], [0.068, 10.549, 1.936], [6.618, 10.028, 5.879], [4.867, 7.938, 1.286], [2.876, 1.832, 6.995], [5.626, 10.343, 0.998], [8.326, 1.901, 1.722], [1.996, 8.454, 8.656], [9.103, 8.006, 5.225], [5.89, 2.691, 8.094], [8.506, 2.104, 4.275], [9.997, 4.616, 10.516], [6.138, 5.681, 7.864], [3.005, 5.878, 10.024], [6.802, 1.741, 10.439], [8.226, 3.538, 8.515], [2.445, 9.916, 3.043], [2.086, 5.612, 4.482], [9.578, 1.668, 10.097], [3.385, 3.03, 4.282], [7.506, 8.01, 7.4], [6.982, 8.634, 9.988], [8.971, 0.072, 5.623], [7.656, 0.537, 8.014], [3.81, 4.12, 8.191], [7.504, 6.008, 10.177], [0.894, 10.652, 9.406], [2.357, 8.259, 4.853], [4.911, 5.144, 5.186], [3.63, 0.611, 4.877], [9.383, 4.342, 2.58], [1.263, 5.043, 7.802], [8.529, 10.397, 0.699], [5.926, 1.726, 4.89], [1.411, 10.013, 6.522], [4.0, 9.906, 9.871], [4.05, 9.242, 6.433]], "Ti": [[2.433, 8.342, 6.865], [2.237, 3.401, 7.822], [1.819, 0.737, 2.371], [9.514, 7.412, 6.895], [4.114, 5.928, 8.581], [1.023, 5.463, 5.982], [7.37, 0.567, 4.626]]}}, "structure_relaxed_by_dft": {"cubic_cell_side_angstrom": 10.751, "positions_angstrom": {"Al": [[4.52, 1.743, 3.84], [10.659, 4.097, 1.332], [4.109, 0.538, 0.532], [8.087, 1.773, 9.205], [8.234, 8.719, 0.505], [2.227, 9.662, 10.077], [6.504, 4.707, 4.62], [6.882, 7.159, 8.931], [0.182, 8.882, 1.355], [6.766, 4.089, 7.529], [9.798, 1.097, 1.085], [2.294, 1.995, 5.31], [0.428, 1.679, 9.394], [8.764, 5.017, 9.468], [8.221, 3.125, 2.917], [7.167, 0.657, 1.194], [5.543, 2.792, 9.859], [8.097, 9.912, 7.036], [3.526, 9.616, 4.605], [3.607, 4.761, 4.176], [5.23, 8.767, 10.465], [5.955, 9.086, 2.409], [0.289, 10.456, 7.794]], "La": [[0.182, 9.729, 4.6], [6.119, 5.831, 1.452], [9.189, 6.601, 3.453], [4.989, 0.69, 7.133], [9.652, 2.892, 6.1], [3.039, 3.824, 0.65], [5.715, 7.537, 5.848], [2.599, 7.285, 2.576], [0.793, 6.523, 9.81]], "O": [[10.072, 5.335, 5.494], [6.655, 3.89, 3.056], [7.445, 4.056, 5.942], [9.739, 9.26, 7.682], [0.222, 8.034, 2.891], [3.48, 6.761, 7.109], [10.645, 1.463, 7.695], [4.922, 8.81, 3.831], [3.916, 1.492, 2.187], [9.81, 8.01, 0.344], [6.983, 10.632, 3.001], [5.289, 4.294, 10.701], [1.246, 5.262, 1.407], [4.13, 1.906, 10.219], [1.14, 1.291, 4.132], [0.445, 2.363, 1.409], [5.105, 7.441, 9.259], [1.686, 8.444, 0.559], [0.671, 7.316, 6.67], [1.599, 2.938, 9.503], [9.392, 6.196, 8.297], [3.983, 5.271, 2.507], [7.459, 8.107, 2.002], [1.303, 3.433, 5.972], [7.009, 6.337, 4.141], [2.354, 0.261, 0.659], [0.071, 10.584, 1.924], [6.643, 10.065, 5.905], [4.89, 7.96, 1.298], [2.895, 1.837, 7.007], [5.642, 10.38, 1.021], [8.353, 1.896, 1.742], [1.99, 8.499, 8.687], [9.151, 8.029, 5.277], [5.906, 2.703, 8.138], [8.541, 2.111, 4.298], [10.035, 4.639, 10.537], [6.169, 5.71, 7.887], [3.02, 5.873, 10.04], [6.838, 1.751, 10.484], [8.251, 3.552, 8.546], [2.442, 9.935, 3.06], [2.124, 5.634, 4.51], [9.61, 1.672, 10.132], [3.413, 3.039, 4.302], [7.532, 8.067, 7.453], [6.993, 8.654, 10.043], [8.997, 0.068, 5.655], [7.667, 0.536, 8.063], [3.823, 4.146, 8.16], [7.528, 6.022, 10.197], [0.918, 10.716, 9.424], [2.35, 8.296, 4.882], [4.933, 5.177, 5.202], [3.637, 0.608, 4.886], [9.402, 4.367, 2.559], [1.249, 5.038, 7.812], [8.556, 10.43, 0.702], [5.946, 1.715, 4.884], [1.402, 10.053, 6.541], [4.01, 9.934, 9.923], [4.045, 9.283, 6.45]], "Ti": [[2.43, 8.37, 6.893], [2.249, 3.409, 7.836], [1.818, 0.719, 2.381], [9.563, 7.484, 6.96], [4.139, 5.942, 8.602], [1.03, 5.474, 5.991], [7.401, 0.569, 4.644]]}}, "run_times": ["melt and quench on the learned potential PET-MAD-S 1.6 (with VASP's single points, to correct its pressure), 6 runs (101 atoms): 4,404 to 5,634 s each on 4 vCPUs (AMD EPYC, Intel Xeon).", "r²SCAN+rVV10 relaxation in VASP, 6 runs (101 atoms): 467 to 1,415 s each on 16 vCPUs (AMD EPYC).", "r²SCAN response to a field in VASP, 4 runs (101 atoms): 1,039 to 2,228 s each on 16 vCPUs (AMD EPYC, Intel Xeon).", "r²SCAN+rVV10 force constants in VASP, 4 runs (101 atoms): 554 to 764 s each on 16 vCPUs (AMD EPYC).", "r²SCAN+rVV10 elastic constants in VASP, 6 runs (101 atoms): 1,084 to 1,900 s each on 16 vCPUs (AMD EPYC, Intel Xeon).", "HSE06 levels in VASP, 4 runs (101 atoms): 148 to 304 s each on 16 vCPUs (AMD EPYC, Intel Xeon).", "r²SCAN optical spectrum in VASP, 4 runs (101 atoms): 544 to 702 s each on 16 vCPUs (AMD EPYC)."]}